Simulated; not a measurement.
{"formula": "Cu2ZnSnSe4", "space_group": "I-42m", "property": "relaxed structure and ground state", "method": {"name": "PBE", "program": "VASP 6.6.1", "in_general": "The crystal is relaxed with density functional theory in VASP, a plane-wave PAW code, using PBE, a GGA functional, with spin. DFT starts from a learned potential's guess (PET-MAD or PET-OMat) where that lies near the starting structure, and from the starting structure too where the guess goes far. A few collinear magnetic orders are tried wherever a moment survives, and the relaxation keeps the starting symmetry unless such an order lowers it. All this is at 0 K, for perfectly ordered crystals, without zero-point energy, spin–orbit coupling, a Hubbard U or long-range dispersion forces. VASP gives the energies, forces and stresses, and our own optimiser moves the atoms and the cell, with the stress corrected for the finite cutoff."}, "values": {"volume_Å3_per_atom": 23.92, "density_g_per_cm3": 5.44, "formation_energy_eV_per_atom": -0.389, "band_gap_eV": 0.0, "magnetic_order": "none"}, "structure": {"cell": {"a": 5.761, "c": 11.532}, "sites": [["Cu", "4d", 0, 0.5, 0.25], ["Zn", "2a", 0, 0, 0], ["Sn", "2b", 0, 0, 0.5], ["Se", "8i", 0.2407, 0.2407, 0.1351]], "relaxed_in": "PBE", "starting_structure": "a calculated one from the Materials Project", "before_relaxation": {"space_group": "I-42m", "cell": {"a": 5.758, "c": 11.521}, "sites": [["Cu", "4d", 0, 0.5, 0.25], ["Zn", "2a", 0, 0, 0], ["Sn", "2b", 0, 0, 0.5], ["Se", "8i", 0.2409, 0.2409, 0.1352]]}}, "notes_on_the_results": {"notes": ["Relaxed Cu₂ZnSnSe₄: space group I-42m, 8 atoms in the primitive cell, 23.92 Å³ per atom, 5.44 g/cm³", "Neighbours: Cu has 4 Se at 2.43 Å [CuSe₄ tetrahedron, angles 107 to 114°]. Zn has 4 Se at 2.50 Å [ZnSe₄ tetrahedron, angles 103 to 113°]. Sn has 4 Se at 2.62 Å [SnSe₄ tetrahedron]. Se has 2 Cu at 2.43 Å, 1 Zn at 2.50 Å and 1 Sn at 2.62 Å.", "Formation energy: −0.389 eV per atom, from fcc Cu (space group Fm-3m), hcp Zn (space group P6_3/mmc), grey Sn (space group Fd-3m) and trigonal Se (space group P3_121).", "Magnetism: no moments. No lower state came from starting with parallel spins.", "Band gap (PBE): none, as the valence and conduction bands overlap, by at least 0.06 eV. The density of states at the Fermi level, averaged over about 0.1 eV, is 0.04 per eV per atom."], "on_the_method": {"caveats": ["This is the stannite ordering. Neutron studies find the kesterite ordering, with Cu and Zn partly mixed."]}}, "run_times": {"this_calculation": ["VASP, PBE single point, 4 runs (8 atoms): from 28 s (147 k-points, light settings) to 40 s (32 k-points, spin-polarised, light settings) on 16 vCPUs, summing to 2.2 min.", "The learned potential PET-OMat, finite-difference Hessian to precondition DFT's relaxation (8 atoms): 10 s on 4 vCPUs (AMD EPYC).", "VASP, PBE relaxation (8 atoms, 147 k-points, 2 steps): 73 s on 16 vCPUs (AMD EPYC).", "VASP, PBE single point with band energies (8 atoms, 245 k-points, bands at 277 k-points): 2.1 min on 16 vCPUs (Intel Xeon).", "Together these used 89 vCPU-minutes."]}}